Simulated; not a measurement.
{"layers_of": "iPr-dad", "formula": "C8H16N2", "series": "Only the coverage changes.", "abbreviations": {"iPr-dad": "1,4-diisopropyl-1,4-diazabutadiene, C8H16N2"}, "face": "CoSi₂(110)", "about": "Part of a network of reactions for the thermal atomic layer deposition of CoSi2 on itself. The slab was cut from the crystal at rev-vdW-DF2's lattice (a = 5.349 Å), and is 7.6 Å thick, with its lowest 60% of atoms held and Co and Si outermost. In rev-vdW-DF2 its surface energy is 16% above that of the lowest face that was tried, (111), at chemical potentials midway between those of the film's equilibria with its two neighbouring solids. In rev-vdW-DF2's tests of this slab with Cl, CO and an adatom, a finer k-mesh than the energies' moved an energy of adsorption by up to 0.03 eV (1.8%), a wider cell (where the site was the same) by 0.02 eV (1.3%), and more held layers by 0.03 eV (1.8%), where the percentages are of those energies' mean size.", "method": "Plane-wave PAW DFT in our DFT code. rev-vdW-DF2 made the structures and vibrations, from starts that learned potentials proposed, and r²SCAN+rVV10, optB88-vdW and RPBE are single points on those structures. optB88-vdW is close kin to rev-vdW-DF2, so their agreement shows little. RPBE has no dispersion, so it binds large fragments too weakly, to the slab and to each other. A star marks what is adsorbed. Energies are electronic, with no zero-point energy unless they say so. PET-MAD ran with D3 dispersion. The slab is Co40Si80, with its lowest 72 atoms held, in a cell of 1.62 nm² by 27.5 Å, with a dipole correction. Its k-mesh is 2×2 shifted for structures and 2×2 shifted for energies, which are extrapolated from a Gaussian smearing of 0.2 eV. Each energy had a search for lower electronic states. rev-vdW-DF2's also tested for a magnet, and the other methods have spin only where it found one. Each layer is the lowest that was found with every copy whole and touching the slab, and with no atom of the slab over about 1.8 Å from its site. It has to repeat with the cell, so an order that doesn't fit is missed. Copies may not come within bonding distance, of about 1.25 single bonds, except by metal, Si or B atoms, or as bare P. Nothing here tests a layer against breaking up, or against a compound of the film. The cell holds only a few copies, and some counts can't pack evenly in it. So where the binding jumps, and by how much, depends on the cell as well as on the ligand. ", "known_errors": ["Against 9 binding energies of H, O and small molecules on Ru, Rh and Ir, derived from measurements, the mean absolute error was 0.33 eV (29% of the mean size) in rev-vdW-DF2, 0.49 (43%) in r²SCAN+rVV10, 0.33 (29%) in optB88-vdW and 0.29 (25%) in RPBE. In rev-vdW-DF2, all of them were too strong. RPBE's error is mostly that of NH₃ and two alkanes, which it binds too weakly or not at all. In rev-vdW-DF2, 7 differences between them of over 0.2 eV (0.61 on average) were 25% off, and 100% had the right sign. So rev-vdW-DF2 missed our pass mark (0.2 eV and 25%, with differences under 50% off and 85% right in sign). Trends between faces are barely tested. No measured case had a halogen, a precursor or a large ligand, or was on Mo or a compound.", "Against the 7 densest layers seen in vacuum on Ru and Rh, the mean absolute error was 0.10 of a layer (17% of the mean size) in rev-vdW-DF2, 0.14 (23%) in r²SCAN+rVV10, 0.10 (17%) in optB88-vdW and 0.08 (14%) in RPBE. Ours end where one more molecule binds by under 30 kT, partly at assumed temperatures, and Cl's and Br's were 56% and 31% too dense in rev-vdW-DF2, though slow sticking may limit the measured ones. Against 2 measured falls of binding with coverage on Ru, the mean absolute error was 0.18 eV (41% of the mean size) in rev-vdW-DF2, 0.15 (34%) in r²SCAN+rVV10, 0.18 (40%) in optB88-vdW and 0.07 (16%) in RPBE. So rev-vdW-DF2 met our pass mark (20% in the layers, and 0.2 eV and 50% in the falls). No measured case was of a large ligand, or on Mo or a compound.", "For 42 random fragments and faces, a search twice as long from another seed differed by 0.010 eV a copy on average over 216 counts (4% of their mean change with coverage), and 0.24 at worst, where no atom of the slab had moved by over 0.8 Å. Where one had, it was 0.037 eV a copy on average over 69 counts (11% of their mean change with coverage), and 0.23 at worst.", "In 54 random cases with no spin in the narrower cells, VASP's r²SCAN+rVV10 gave the changes in a copy's mean energy with coverage within 0.011 eV of this program's on average (2.4% of their mean size), and 0.05 eV at worst."], "search": "At each count the learned potential PET-MAD began 48 to 112 relaxations, of ordered and random arrangements and of changes to the lowest. Another learned potential also ranked the lowest, with short anneals. DFT relaxed up to 5 of each count, and a lower one may exist.", "reaction": "iPr-dad(g) → iPr-dad*", "how_to_read": "A further copy's energy is the mean for those added since the row before. Structures have z from the clean slab's highest atom, and leave out H. Distances between copies leave out H.", "clean_face_in_rev-vdW-DF2": {"sides_Å": [[13.1, 0.0], [-4.37, 12.35]], "repeats_of_its_smallest_cell": 8, "work_function_eV": 5.1, "highest_atoms_Å": "Co 7.64 6.18 -1.94; Co 1.09 6.18 -1.94; Co 5.46 3.09 -1.93; Co 9.83 0.00 -1.94; Co -1.09 3.09 -1.93; Co 3.28 0.00 -1.93; Co 3.28 9.26 -1.94; Co -3.28 9.26 -1.93; Si 9.84 6.94 -1.88; Si 3.29 6.94 -1.88; Si 7.66 3.85 -1.88; Si 12.02 0.76 -1.88; Si 1.10 3.85 -1.88; Si 5.47 0.76 -1.88; Si 5.47 10.03 -1.88; Si -1.08 10.03 -1.88; Si 7.63 8.50 -1.88; Si 1.08 8.50 -1.88; Si 5.45 5.41 -1.88; Si 9.81 2.32 -1.88; Si -1.10 5.41 -1.88; Si 3.26 2.33 -1.88; Si 3.26 11.59 -1.88; Si -3.29 11.59 -1.88; Co 6.55 9.26 0.00; Co 0.00 9.26 0.00; Co 4.37 6.18 0.00; Co 8.74 3.09 0.00; Co -2.18 6.18 0.00; Co 2.18 3.09 0.00; Co 6.55 0.00 0.00; Co 0.00 0.00 0.00; Si 6.56 6.94 -0.04; Si 0.01 6.94 -0.04; Si 4.38 3.86 -0.04; Si 8.75 0.76 -0.04; Si 10.93 3.85 -0.04; Si 2.19 0.77 -0.05; Si 2.20 10.03 -0.04; Si 8.75 10.03 -0.04; Si 8.72 5.41 -0.04; Si 2.17 5.42 -0.04; Si 6.54 2.32 -0.04; Si 6.54 11.59 -0.04; Si -0.01 2.32 -0.04; Si 0.00 11.58 -0.05; Si 4.35 8.50 -0.04; Si -2.20 8.50 -0.04"}, "layers": [{"copies": 1, "per_nm²": 0.6, "each_further_copy_eV": {"rev-vdW-DF2": -2.69, "r²SCAN+rVV10": -3.12, "optB88-vdW": -2.74, "RPBE": -0.35, "range": "2.77 eV, 124% of their mean size (0.43 eV without RPBE)", "signs": "agree"}, "in_rev-vdW-DF2": {"copies_by_their_bonds": {"N to 1 Co and 1 Si; N to 2 Si": 1}, "bonds_to_the_slab_Å": {"N–Co": "2.11", "N–Si": "1.87 to 2.01"}, "mean_bader_charge_e": -1.41, "work_function_eV": 4.16, "largest_move_of_a_slab_atom_Å": 0.22, "structure_Å": "C -2.59 5.93 3.59; C -2.83 4.74 2.68; C -2.90 3.42 3.44; N -1.80 4.74 1.55; C -0.54 4.37 2.08; C 0.67 4.95 2.03; N 1.13 6.12 1.35; C 1.80 7.09 2.31; C 0.77 7.76 3.20; C 2.93 6.46 3.12"}}, {"copies": 2, "per_nm²": 1.2, "each_further_copy_eV": {"rev-vdW-DF2": -2.69, "r²SCAN+rVV10": -3.09, "optB88-vdW": -2.81, "RPBE": -0.47, "range": "2.62 eV, 116% of their mean size (0.40 eV without RPBE)", "signs": "agree"}, "mean_of_all_copies_eV": {"rev-vdW-DF2": -2.69, "r²SCAN+rVV10": -3.11, "optB88-vdW": -2.78, "RPBE": -0.41}, "in_rev-vdW-DF2": {"copies_by_their_bonds": {"C to 1 Si; N to 1 Co; N to 1 Si": 1, "C to 1 Co and 1 Si; C to 1 Si; N to 1 Co and 1 Si; N to 2 Si": 1}, "bonds_to_the_slab_Å": {"C–Co": "2.07", "C–Si": "1.94 to 2.32", "N–Co": "1.98 to 2.26", "N–Si": "1.77 to 1.96"}, "to_the_nearest_other_copy_Å": "3.80", "mean_bader_charge_e": -1.83, "work_function_eV": 3.57, "largest_move_of_a_slab_atom_Å": 0.33, "structure_Å": "C 6.75 10.79 4.16; C 7.22 9.84 3.06; C 7.84 8.55 3.60; N 6.14 9.49 2.08; C 4.98 9.21 2.55; C 3.82 8.81 1.69; N 2.74 9.80 1.59; C 1.97 10.14 2.80; C 1.50 8.90 3.58; C 2.68 11.15 3.71; C 1.54 0.01 3.17; C 2.21 1.33 2.79; C 1.28 2.51 3.04; N 2.82 1.26 1.40; C 4.13 0.56 1.46; C 5.46 1.33 1.37; N 5.55 2.84 1.26; C 5.92 3.64 2.49; C 7.13 3.08 3.22; C 4.73 3.84 3.42"}}, {"copies": 3, "per_nm²": 1.9, "each_further_copy_eV": {"rev-vdW-DF2": -1.56, "r²SCAN+rVV10": -1.94, "optB88-vdW": -1.75, "RPBE": 1.41, "range": "3.35 eV, 201% of their mean size (0.38 eV without RPBE)", "signs": "differ, but only by RPBE's"}, "mean_of_all_copies_eV": {"rev-vdW-DF2": -2.32, "r²SCAN+rVV10": -2.72, "optB88-vdW": -2.43, "RPBE": 0.2}, "in_rev-vdW-DF2": {"copies_by_their_bonds": {"C to 1 Si; N to 1 Co; N to 1 Co and 1 Si": 1, "C to 1 Si; N to 1 Co; N to 1 Si": 1, "N to 1 Co and 1 Si; N to 2 Si": 1}, "bonds_to_the_slab_Å": {"C–Si": "1.94 to 2.03", "N–Co": "1.96 to 2.14", "N–Si": "1.77 to 2.07"}, "to_the_nearest_other_copy_Å": "3.42 to 3.47", "mean_bader_charge_e": -1.37, "work_function_eV": 3.12, "largest_move_of_a_slab_atom_Å": 0.29, "structure_Å": "C 9.82 0.64 3.39; C 9.77 1.88 2.50; C 9.67 3.14 3.35; N 8.70 1.83 1.45; C 7.28 2.17 1.86; C 6.71 1.10 2.69; N 6.43 -0.05 2.16; C 6.14 -1.18 3.08; C 7.44 -1.92 3.41; C 5.42 -0.80 4.37; C 0.81 2.30 3.99; C 2.03 2.34 3.09; C 3.35 2.46 3.86; N 1.94 3.43 2.07; C 1.82 4.63 2.55; C 1.78 5.84 1.69; N 0.49 6.52 1.60; C -0.19 6.94 2.83; C -1.06 5.83 3.43; C 0.75 7.56 3.85; C 8.98 10.90 3.20; C 10.20 10.41 2.42; C 11.30 9.96 3.37; N 9.79 9.36 1.41; C 9.40 8.15 2.05; C 8.22 7.50 2.11; N 6.95 7.80 1.57; C 5.91 7.66 2.67; C 5.85 6.26 3.30; C 6.10 8.75 3.72"}}, {"copies": 4, "per_nm²": 2.5, "each_further_copy_eV": {"rev-vdW-DF2": 1.03, "r²SCAN+rVV10": 0.11, "optB88-vdW": 1.2, "RPBE": 6.02, "range": "5.91 eV, 283% of their mean size (1.09 eV without RPBE)", "signs": "agree"}, "mean_of_all_copies_eV": {"rev-vdW-DF2": -1.48, "r²SCAN+rVV10": -2.01, "optB88-vdW": -1.53, "RPBE": 1.65}, "in_rev-vdW-DF2": {"copies_by_their_bonds": {"C to 1 Co and 1 Si; C to 1 Si; N to 1 Co and 1 Si; N to 2 Si": 2, "C to 1 Co; C to 1 Si; N to 1 Co and 1 Si; N to 1 Si": 2}, "bonds_to_the_slab_Å": {"C–Co": "2.00 to 2.06", "C–Si": "1.92 to 2.38", "N–Co": "2.14 to 2.20", "N–Si": "1.76 to 1.95"}, "to_the_nearest_other_copy_Å": "2.80", "mean_bader_charge_e": -2.16, "work_function_eV": 2.75, "largest_move_of_a_slab_atom_Å": 0.57, "structure_Å": "C 12.90 2.65 3.90; C 12.97 1.57 2.81; C 14.37 0.98 2.87; N 12.55 1.97 1.44; C 11.22 2.59 1.43; C 9.93 1.77 1.49; N 9.83 0.27 1.30; C 9.34 -0.44 2.53; C 7.93 -0.01 2.95; C 10.22 -0.26 3.76; C 4.16 8.82 3.90; C 4.24 7.75 2.81; C 5.63 7.16 2.87; N 3.82 8.15 1.44; C 2.48 8.76 1.43; C 1.19 7.94 1.49; N 1.10 6.45 1.30; C 0.60 5.74 2.53; C -0.81 6.16 2.95; C 1.49 5.92 3.76; C 5.66 4.19 4.17; C 4.60 4.23 3.06; C 3.44 3.34 3.45; N 5.14 3.92 1.73; C 6.12 2.89 1.65; C 7.58 3.24 1.87; N 8.26 4.44 1.64; C 9.19 4.91 2.73; C 8.79 6.31 3.14; C 9.31 4.07 4.01; C -3.08 10.36 4.16; C -4.13 10.41 3.06; C -5.30 9.52 3.44; N -3.60 10.10 1.72; C -2.62 9.06 1.64; C -1.16 9.41 1.87; N -0.48 10.62 1.64; C 0.45 11.08 2.73; C 0.06 12.49 3.14; C 0.58 10.25 4.01"}}, {"copies": 5, "per_nm²": 3.1, "each_further_copy_eV": {"rev-vdW-DF2": 2.61, "r²SCAN+rVV10": 2.85, "optB88-vdW": 1.99, "RPBE": 4.6, "range": "2.61 eV, 87% of their mean size (0.86 eV without RPBE)", "signs": "agree"}, "mean_of_all_copies_eV": {"rev-vdW-DF2": -0.66, "r²SCAN+rVV10": -1.04, "optB88-vdW": -0.82, "RPBE": 2.24}, "in_rev-vdW-DF2": {"copies_by_their_bonds": {"C to 1 Si; N to 1 Si": 3, "C to 1 Co; C to 1 Co and 1 Si; C to 1 Si; N to 1 Si; N to 2 Si": 1, "C to 1 Si; N to 1 Co; N to 1 Si": 1}, "bonds_to_the_slab_Å": {"C–Co": "2.00 to 2.37", "C–Si": "1.94 to 2.39", "N–Co": "1.89", "N–Si": "1.78 to 1.96"}, "to_the_nearest_other_copy_Å": "2.85 to 3.10", "mean_bader_charge_e": -1.5, "work_function_eV": 3.27, "largest_move_of_a_slab_atom_Å": 0.6, "structure_Å": "C -3.10 6.94 2.16; C -2.86 8.30 2.77; C -2.01 8.16 4.05; N -2.47 9.24 1.70; C -3.44 10.30 1.54; C -3.04 11.76 1.31; N -1.62 12.21 1.26; C -0.93 12.48 2.57; C -0.50 13.92 2.67; C -1.73 12.03 3.77; C 11.60 -0.08 6.18; C 12.48 -0.59 5.02; C 13.48 -1.58 5.63; N 11.67 -1.23 3.96; C 11.32 -0.48 2.98; C 10.35 -0.84 1.89; N 9.17 0.03 1.93; C 8.28 -0.20 3.11; C 7.18 0.83 3.22; C 8.93 -0.24 4.49; C 0.42 2.88 6.24; C 1.36 3.16 5.06; C 2.77 2.76 5.48; N 0.81 2.45 3.88; C 0.55 3.13 2.82; C -0.39 2.67 1.75; N -1.51 3.59 1.65; C -2.21 3.91 2.91; C -2.54 2.66 3.71; C -1.47 4.91 3.82; C 1.65 6.41 3.29; C 3.07 5.91 3.05; C 3.83 6.14 4.37; N 3.74 6.47 1.86; C 4.22 7.85 1.87; C 3.39 8.73 2.66; N 2.53 9.51 2.10; C 1.53 10.16 2.98; C 0.21 9.55 2.63; C 1.76 10.07 4.49; C 7.96 7.33 6.24; C 7.17 8.04 5.14; C 5.87 8.59 5.72; N 6.88 7.09 4.08; C 7.13 7.35 2.86; C 6.82 6.30 1.80; N 7.70 5.14 1.73; C 7.52 4.13 2.81; C 8.05 4.45 4.23; C 6.06 3.79 3.05"}}], "denser_layers": "The search stopped once further copies bound over 3.5 eV more weakly than a lone one on PET-MAD. Beyond 4 in the cell further copies are unbound against iPr-dad(g) in every method, so those rows are forced packings. A real layer may saturate well before that.", "whether_the_methods_agree_on_further_copies": {"margin_eV": 0.05, "on_each_member's_sign": {"agree": 4, "disagree": 1}, "on_each_pair's_order": {"agree": 8, "disagree": 1, "too_close_to_tell": 1}}, "run_times": ["a search for a fragment's layers with the learned potential PET-MAD (276 atoms): 8,790 s on 16 vCPUs (Intel Xeon).", "anneals by molecular dynamics, and relaxations with a learned potential, and not DFT, 5 runs (146 to 250 atoms): 105 to 158 s each on one shared H100.", "relaxations with a learned potential, and not DFT, 5 runs (146 to 250 atoms): 2 to 3 s each on one shared H100.", "rev-vdW-DF2 relaxation of a slab in our DFT code, 20 runs (120 to 250 atoms): 55 to 1,581 s each on 16 vCPUs (AMD EPYC, Intel Xeon).", "rev-vdW-DF2 single point on a slab in our DFT code, with a search for lower electronic states, 7 runs (120 to 250 atoms): 70 to 2,196 s each on 16 vCPUs (AMD EPYC, Intel Xeon).", "r²SCAN+rVV10 single point on a slab in our DFT code, with a search for lower electronic states, 6 runs (120 to 250 atoms): 239 to 598 s each on 16 vCPUs (AMD EPYC, Intel Xeon).", "optB88-vdW single point on a slab in our DFT code, with a search for lower electronic states, 6 runs (120 to 250 atoms): 33 to 188 s each on 16 vCPUs (AMD EPYC, Intel Xeon).", "RPBE single point on a slab in our DFT code, with a search for lower electronic states, 6 runs (120 to 250 atoms): 49 to 136 s each on 16 vCPUs (AMD EPYC, Intel Xeon)."]}